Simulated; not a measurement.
{"formula": "C12H10Cl2CsN2O4", "space_group": "P-1", "property": "point defect", "of": {"defect": "C vacancy", "site": ["C", "2i", 0.2702, 0.8605, 0.1998]}, "method": {"name": "DD-RSH-CAM supercell at one k-point, with the atoms held where r²SCAN+rVV10 left them after a search in PBEsol, and corrected for its size", "program": "VASP 6.6.1, with our DFT code for the band gap and the permittivities, and pydefect 0.10.1 for the correction"}, "notes": ["Each charge's spin was chosen at a k-point that splits degenerate levels, and in PBEsol unless another came close there, so a higher one may be the true one. Only the nearest neighbours are listed, so longer bonds may be left out.", "In our tests on nine oxides of Zn, Cd or main-group metals, DD-RSH-CAM's gap was always wider than the measured one, by 0.7 eV on average. So this gap may be too wide, and levels may lie nearer one edge or both than is given."], "caution": "Some of these results are doubtful; see the notes after them.", "values": {"host_band_gap_eV": 1.56, "stable_charges": [0], "transition_levels": []}, "structure": {"cell": {"a": 5.947, "b": 10.595, "c": 12.365, "alpha": 108.86, "beta": 92.58, "gamma": 90.78}, "sites": [["Cs", "2i", 0.252, 0.4687, 0.1254], ["C", "2i", 0.2289, 0.0425, 0.9828], ["C", "2i", 0.21, 0.6124, 0.4448], ["C", "2i", 0.2315, 0.9269, 0.879], ["C", "2i", 0.2453, 0.014, 0.0899], ["C", "2i", 0.2417, 0.7995, 0.8825], ["C", "2i", 0.2551, 0.1266, 0.1902], ["C", "2i", 0.2566, 0.8848, 0.0939], ["C", "2i", 0.2579, 0.1625, 0.5456], ["C", "2i", 0.2572, 0.7701, 0.9903], ["C", "2i", 0.2702, 0.8605, 0.1998], ["C", "2i", 0.3885, 0.7226, 0.4922], ["C", "2i", 0.4221, 0.2792, 0.5841], ["O", "2i", 0.1841, 0.3475, 0.8607], ["O", "2i", 0.2158, 0.159, 0.9807], ["O", "2i", 0.275, 0.6546, -0.0076], ["O", "2i", 0.4001, 0.3721, 0.6725], ["N", "2i", 0.2614, 0.2211, 0.2703], ["N", "2i", 0.2791, 0.8421, 0.2872], ["H", "2i", 0.088, 0.6164, 0.5091], ["H", "2i", 0.1178, 0.624, 0.3703], ["H", "2i", 0.1207, 0.1752, 0.6034], ["H", "2i", 0.1917, 0.1493, 0.4585], ["H", "2i", 0.2015, 0.2588, 0.8657], ["H", "2i", 0.2504, 0.3475, 0.7899], ["H", "2i", 0.2836, 0.5138, 0.4195], ["H", "2i", 0.3147, 0.8211, 0.5125], ["H", "2i", 0.3474, 0.0718, 0.5418], ["H", "2i", 0.4664, 0.7203, 0.5736], ["Cl", "2i", 0.2265, 0.9627, 0.7536], ["Cl", "2i", 0.2422, 0.6634, 0.7618]], "relaxed_in": "r²SCAN+rVV10", "starting_structure": "a measured one from the Crystallography Open Database"}, "ground_state": {"method": "r²SCAN+rVV10", "program": "our DFT code", "energy_above_hull_meV_per_atom": 339, "magnetic_order": "none"}, "notes_on_the_results": {"notes": ["Those differ slightly, which adds to the error of any difference between the runs, and can by itself fail a check.", "Charges from +2 to −2 were calculated, in a supercell of 124 atoms whose images lie 11.9 Å apart. There, at one mean-value k-point, away from Γ, VASP relaxed 18 defect structures with PBEsol, and then, with r²SCAN+rVV10, the best at each charge that the defect held. A relaxation stops, often at its first step in the second functional, once it is predicted to gain under 4 meV more in the first or 8 meV in the second, and that gain is counted. One that runs out of steps may have up to 50 meV left. The size correction (after Kumagai and Oba) uses a static permittivity of 3.8 to 6.5 by axis, from our DFT code's perturbation theory with r²SCAN. That functional gives this crystal a direct gap of only 0.53 eV, so the permittivity is a rough one, from a coarse k-mesh that avoids the points of high symmetry. Of two sites it is on the one that is lowest at a charge of 0, by 0.39 eV in PBEsol. Its other charges were started only there, and on another site its levels may differ. Of the twelve sites that C has, only three were calculated.", "VASP then ran DD-RSH-CAM on one of the defect's structures and on the perfect cell, with the atoms held. Those are the states that were stable in r²SCAN or might become so, and the hybrid hasn't tested any other charge. The valence-band top is the perfect cell's highest level, moved by r²SCAN's step from its k-point to the true top, and the gap of 1.6 eV is DD-RSH-CAM's by our DFT code. DD-RSH-CAM's share of exact exchange falls from 100% at short range to 28% at long range, which is the inverse of the crystal's electronic permittivity, and is half way between at 0.4 Å.", "The defect is neutral at every Fermi level, with no level found in the gap. No positive state was found to be stable in the gap. No negative state was found to be stable in the gap.", "Counting from the valence-band top, the study from r²SCAN+rVV10's energies, in HSE06's gap of 0.8 eV, has no level in the gap.", "At a charge of 0, with two unpaired electrons, one N atom nearby moves 1.2 Å, into the empty site, and then has 1 C at 1.28 Å.", "At a charge of 0, DD-RSH-CAM leaves a force of 1.3 eV/Å, net of any in the perfect cell, on an atom, so that state might gain up to some tenths of an eV by relaxing.", "It didn't settle on every site, so a lower one may have been missed.", "The remaining notes are on the crystal's structure and ground state.", "At its size, the gap in r²SCAN+rVV10 is typically 20 to 40% too narrow, by our tests, and can be under half the real one."], "on_the_method": {"known_error": "This sort of defect wasn't checked systematically, but donors' levels deeper than 0.1 eV were 0.4 eV from measured ones on average, and anion vacancies' 0.2 eV."}}, "run_times": {"this_property": ["Our DFT code, r²SCAN DFPT permittivity and Born charges with their ground state (62 atoms, 60 k-points, further k-points of its own for the field's response): 10 min on 16 vCPUs (Intel Xeon).", "Our DFT code, RPA@r²SCAN dielectric matrix at one q-point with its ground state (62 atoms, 2 k-points, 3,071 empty bands, 100 eV screening cutoff): 5.4 min on 16 vCPUs (Intel Xeon).", "Our DFT code, DD-RSH-CAM single point (62 atoms, 12 k-points): 2.5 min on 32 vCPUs (AMD EPYC).", "Our DFT code, DD-RSH-CAM's screened stand-in single point with band energies (62 atoms, 12 k-points, bands at 3 k-points): 7.8 min on 32 vCPUs (Intel Xeon).", "Our DFT code, r²SCAN single point, 2 runs (62 atoms): 10 s (16 k-points) and 26 s (60 k-points) on 16 vCPUs (AMD EPYC).", "Our DFT code, r²SCAN single point with band energies, 2 runs (62 atoms, 36 k-points): 38 s (bands at 58 k-points) and 1.7 min (bands at 112 k-points) on 16 vCPUs.", "Our DFT code, HSE06 single point with band energies (62 atoms, 12 k-points, bands at 3 k-points): 3.9 min on 32 vCPUs (Intel Xeon).", "Our DFT code, r²SCAN single point with band energies (62 atoms, 30 k-points, bands at 4 k-points): 26 s on 16 vCPUs (Intel Xeon).", "Our DFT code, r²SCAN DFPT permittivity and Born charges with their ground state (62 atoms, 12 k-points): 6.7 min on 16 vCPUs (AMD EPYC).", "Our DFT code, r²SCAN DFPT Γ-point phonons with their ground state (62 atoms, 12 k-points): 5.0 min on 16 vCPUs (Intel Xeon).", "pydefect, finite-size charge corrections, 12 runs: 2 to 3 s each on 4 vCPUs, summing to 28 s.", "Its runs, timed or not, include those on the perfect crystal, and the semilocal search for the defect's structures."]}}